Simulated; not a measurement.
{"formula": "KBaFe2Br8", "space_group": "P1", "property": "band gap", "method": {"name": "HSE06, without phonons or spin–orbit coupling", "program": "dft", "known_error": "In our tests on 44 magnetic insulators of 3d metals, HSE06 missed the measured gap, mostly an edge of absorption, by 0.7 eV on average, and was usually too wide."}, "notes": ["The least direct gap is taken within one spin.", "HSE06's band edges were sought on its k-mesh, at points where the ground state's bands lie at or near their edges, and where its own levels pointed to a narrower gap. So a place that symmetry doesn't fix is usually taken from those bands, and is only rough.", "Coordinates of k are in the reciprocal axes of the conventional cell.", "The remaining notes are on the crystal's structure and ground state.", "r²SCAN+U+rVV10 can choose the wrong magnetic order, or give one to a crystal that really has none.", "With a U, an order of the d orbitals can distort a crystal far more than it really does."], "caution": "The crystal's structure or ground state is in some doubt; see the notes after the results.", "structure": {"cell": {"a": 5.653, "b": 6.554, "c": 11.765, "alpha": 90.4, "beta": 93.84, "gamma": 113.94}, "sites": [["K", "1a", 0, 0, 0], ["Ba", "1a", 0.5802, 0.0898, 0.4175], ["Fe", "1a", 0.031, 0.5215, 0.1901], ["Fe", "1a", 0.1388, 0.6816, 0.674], ["Br", "1a", 0.0829, 0.001, 0.6049], ["Br", "1a", 0.1109, 0.2038, 0.2744], ["Br", "1a", 0.3794, 0.602, 0.5385], ["Br", "1a", 0.3797, 0.7874, 0.8506], ["Br", "1a", 0.4318, 0.8448, 0.1631], ["Br", "1a", 0.7447, 0.4143, 0.0185], ["Br", "1a", 0.7636, 0.357, 0.6919], ["Br", "1a", 0.8238, 0.6094, 0.3505]], "relaxed_in": "r²SCAN+U+rVV10 (U = 2.5 eV on Fe)", "starting_structure": "a calculated one from the Alexandria database"}, "values": {"band_gap_eV": 1.69, "valence_top_at": "zone-boundary point k = (0.5, 0, −0.5)", "conduction_bottom_at": "zone-boundary point k = (0, 0.5, 0)", "least_direct_gap_eV": 2.58, "sizes_of_the_largest_moments_within_atomic_spheres_μB": {"Fe": 3.92, "Br": 0.14}}, "ground_state": {"method": "r²SCAN+U+rVV10", "program": "dft", "energy_above_hull_meV_per_atom": 75, "band_gap_eV": 1.18, "magnetic_order": "ferrimagnetic"}, "notes_on_the_results": {"notes": ["The valence top is in the majority spin, and the conduction bottom in the other.", "The remaining notes are on the crystal's structure and ground state.", "The crystal's relaxation moved far from the starting structure.", "The crystal's relaxation began in space group P-3 with 12 atoms in the primitive cell, and didn't keep that symmetry."]}, "run_times": {"this_property": ["HSE06 single point with band energies (12 atoms, 24 k-points, bands at 6 k-points, spin-polarised): 2.1 min on 16 vCPUs (Intel Xeon)."]}}